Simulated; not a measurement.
{"material": "RuO₂ on 4H-SiC(0001)", "family": "contacts to silicon carbide", "design": {"semiconductor": "4H-SiC", "face": "(0001)", "contact": "RuO2"}, "name": "RuO₂ on 4H-SiC(0001)", "semiconductor": "4H-SiC", "semiconductor_face": "(0001)", "contact": "RuO2", "contact_structure": "rutile type", "contact_space_group": "P4_2/mnm", "spin": "none, so any magnetic order is left out", "terminating_element": null, "segregated_element": null, "method": "Periodic cells of alternating semiconductor and contact, each with two interfaces and its own orientation of the contact, which takes the strain. The learned potential PET-MAD chose each cell's endings and arrangement. Our DFT code then relaxed all but the semiconductor's middle in r²SCAN (PAW, 480 eV). A barrier joins r²SCAN's Fermi level to the bulk's HSE06 band edges through the electrostatic potential in that middle, with spin–orbit coupling in the valence edge. It is the named face's, and the interface energy is the mean of that face's and the opposite one's. The interface energy is against the bulk semiconductor and the strained contact, whose strain energy is the learned potential's, at the chemical potentials given, which are in the middle of any range that is left free, and against the pure element for any added atoms. That with no reservoir has each cell at the potentials that favour it least, of those that the two crystals allow. A relaxation has settled once its forces are under 0.12 eV/Å and the next step promises under 0.03 eV, or once they are under 0.35 eV/Å and two steps have gained under 0.03 eV.", "check_against_measurements": {"summary": "This method failed its comparison with measurements on such contacts. Against 8 published barriers of cleanly laid or reacted contacts on bare 6H-SiC, it was 0.39 eV off (root mean square), and 0.18 eV too high on average. Seven more, on oxygen-covered 3C-SiC, were 0.71 eV too low. Over all 15, the difference between two contacts was 0.51 eV off, which is worse than the 0.41 eV of predicting none, and had the right sign in only 12 of 23 pairs that differ by 0.2 eV or more. Most compounds, and interface energies, are unchecked. The calculated gaps are 0.11 to 0.14 eV under the measured ones in Hara's thesis (Kyoto University). So these values are this method's, and aren't known to be a real contact's.", "properties": {}}, "notes": ["on this polar face the barrier is rough, as the potential's slope in the semiconductor's middle is followed in a straight line to the face", "every interface is clean and at 0 K; the search lets the outer 3 to 4 Å of each crystal mix, which for a reactive metal can take up most or all of the contact, as that may be only 11 Å thick", "the search is short and can miss the lowest arrangement, and the barriers have no image lowering or band bending", "the k-mesh is shifted to leave out the zone's centre, so states at a band's very edge aren't sampled; a negative barrier means that the Fermi level lies in the band, and its size is rough", "VASP supplied the band edges' small steps from the k-mesh to the true extrema, and the spin–orbit shift", "the search could add or remove outer atoms, so the element that meets the contact needn't be the one that usually ends this face"], "caution": "Some of these results are doubtful; see the notes after them.", "electron_barrier_eV": 1.75, "hole_barrier_eV": 1.38, "hse06_band_gap_eV": 3.14, "interface_energy_J_per_m2": -3.6, "interface_energy_with_no_reservoir_J_per_m2": -1.95, "values_are": "means over the cells", "cells_without_a_result": 0, "barrier_standard_error_eV": 0.27, "barrier_standard_error_is": "from the 0.27 eV by which such a contact's cells usually scatter", "chemical_potentials_against_the_elements_eV": {"Si": -0.36, "C": -0.36, "Ru": -1.77, "O": -0.89}, "cells": [{"contact_face": "(101)", "contact_strains_percent": [3.0, -2.3], "area_angstrom2": 49.2, "formula": "C54O41Ru16Si60", "electron_barrier_eV": 1.75, "hole_barrier_eV": 1.38, "interface_energy_J_per_m2": -3.6, "rough_electron_barrier_at_the_opposite_face_eV": 2.19, "k_mesh": [6, 4, 1], "largest_force_eV_per_angstrom": 0.262, "relaxation_settled": true, "thickest_mixed_layer_angstrom": 1.4, "contact_atoms": 57, "contact_atoms_over_3.6_angstrom_from_the_semiconductors": 24, "structure_from_the_learned_potential": {"lattice_angstrom": [[0.0, 5.327, 0.0], [-9.227, 0.0, 0.0], [4.087, 0.913, 36.23]], "species": ["O", "O", "O", "O", "Ru", "Ru", "Ru", "Ru", "O", "O", "O", "O", "O", "O", "O", "O", "Si", "Si", "Si", "Si", "O", "C", "C", "C", "C", "C", "C", "Si", "Si", "Si", "Si", "Si", "Si", "C", "C", "C", "C", "C", "C", "Si", "Si", "Si", "Si", "Si", "Si", "C", "C", "C", "C", "C", "C", "Si", "Si", "Si", "Si", "Si", "Si", "C", "C", "C", "C", "C", "C", "Si", "Si", "Si", "Si", "Si", "Si", "C", "C", "C", "C", "C", "C", "Si", "Si", "Si", "Si", "Si", "Si", "C", "C", "C", "C", "C", "C", "Si", "Si", "Si", "Si", "Si", "Si", "C", "C", "C", "C", "C", "C", "Si", "Si", "Si", "Si", "Si", "Si", "C", "C", "C", "C", "C", "C", "Si", "Si", "Si", "Si", "Si", "Si", "C", "C", "C", "C", "C", "C", "Si", "Si", "Si", "Si", "Si", "Si", "O", "O", "O", "O", "O", "O", "Si", "Ru", "Si", "O", "O", "O", "O", "Ru", "Ru", "Ru", "O", "O", "O", "O", "O", "O", "Ru", "Ru", "Ru", "Ru", "O", "O", "O", "O", "O", "O", "O", "O", "Ru", "Ru", "Ru", "Ru", "O", "O", "O", "O"], "cartesian_positions_angstrom": [[-6.029, 4.646, -15.344], [-6.618, 2.008, -15.318], [-1.385, 4.682, -15.302], [-1.961, 2.008, -15.296], [-2.823, 3.624, -14.607], [-5.236, 0.941, -14.596], [-7.436, 3.63, -14.557], [-0.516, 0.932, -14.543], [-8.098, 5.301, -13.771], [-4.305, 2.548, -13.613], [-3.814, 5.193, -13.56], [-9.003, 2.595, -13.382], [-1.682, 1.177, -12.737], [-1.942, 3.878, -12.736], [-6.196, 1.266, -12.726], [-6.417, 3.884, -12.713], [-5.353, 2.658, -12.354], [-2.731, 5.295, -12.359], [-0.973, 2.622, -12.257], [-7.191, -0.001, -12.178], [-8.776, 5.316, -11.614], [-4.699, 2.67, -10.577], [-3.08, 0.002, -10.54], [-1.436, 2.662, -10.425], [-6.298, 5.324, -10.384], [-7.709, 2.674, -10.225], [-9.148, 0.006, -10.205], [-3.086, 1.806, -9.941], [-4.706, 4.463, -9.925], [-1.51, 4.438, -9.785], [-6.244, 1.762, -9.768], [-9.158, 1.803, -9.664], [-7.678, 4.356, -9.592], [-3.084, 1.78, -7.994], [-4.618, 4.435, -7.974], [-1.541, 4.443, -7.899], [-6.138, 1.768, -7.858], [-0.012, 1.775, -7.789], [-7.682, 4.437, -7.738], [-3.09, 3.548, -7.312], [-4.607, 0.877, -7.3], [-1.558, 0.892, -7.265], [-6.132, 3.54, -7.235], [-0.006, 3.551, -7.198], [-7.68, 0.896, -7.197], [-9.239, 3.557, -5.317], [-1.554, 0.886, -5.359], [-6.134, 3.55, -5.338], [-7.685, 0.897, -5.314], [-3.08, 3.544, -5.39], [-4.603, 0.878, -5.379], [-7.684, 4.44, -4.724], [-9.235, 1.775, -4.723], [-4.605, 4.438, -4.734], [-6.138, 1.774, -4.727], [-1.551, 4.439, -4.73], [-3.081, 1.774, -4.737], [-7.69, 4.44, -2.836], [-9.227, 1.776, -2.836], [-4.614, 4.44, -2.836], [-6.152, 1.776, -2.836], [-1.538, 4.44, -2.836], [-3.076, 1.776, -2.836], [-6.152, 5.327, -2.205], [-7.69, 2.664, -2.205], [-3.076, 5.327, -2.205], [-4.614, 2.664, -2.205], [0.0, 0.0, -2.205], [-1.538, 2.664, -2.205], [-6.152, 5.327, -0.312], [-7.69, 2.664, -0.312], [-3.076, 5.327, -0.312], [-4.614, 2.664, -0.312], [0.0, 0.0, -0.312], [-1.538, 2.664, -0.312], [-7.69, 4.44, 0.312], [-9.227, 1.776, 0.312], [-4.614, 4.44, 0.312], [-6.152, 1.776, 0.312], [-1.538, 4.44, 0.312], [-3.076, 1.776, 0.312], [-7.69, 4.44, 2.199], [-9.227, 1.776, 2.199], [-4.614, 4.44, 2.199], [-6.152, 1.776, 2.199], [-1.538, 4.44, 2.199], [-3.076, 1.776, 2.199], [-9.227, 3.552, 2.83], [-1.538, 0.888, 2.83], [-6.152, 3.552, 2.83], [-7.69, 0.888, 2.83], [-3.076, 3.552, 2.83], [-4.614, 0.888, 2.83], [-9.229, 3.545, 4.73], [-1.529, 0.885, 4.73], [-6.158, 3.559, 4.723], [-7.695, 0.885, 4.73], [-3.071, 3.555, 4.723], [-4.613, 0.898, 4.722], [-7.701, 4.436, 5.358], [-9.225, 1.774, 5.372], [-4.612, 4.448, 5.327], [-6.162, 1.783, 5.337], [-1.532, 4.436, 5.358], [-3.062, 1.777, 5.343], [-4.615, 4.452, 7.202], [-6.168, 1.785, 7.222], [-3.049, 1.774, 7.229], [-1.529, 4.433, 7.252], [-7.714, 4.436, 7.257], [-9.221, 1.779, 7.281], [-4.605, 2.663, 7.784], [-6.169, 5.329, 7.824], [-3.064, 5.318, 7.856], [-1.52, 2.671, 7.923], [-0.019, 0.008, 7.928], [-7.694, 2.672, 7.923], [-4.588, 2.663, 9.628], [-6.17, 5.334, 9.694], [-3.08, 5.308, 9.742], [-1.519, 2.669, 9.846], [-0.041, 0.018, 9.83], [-7.666, 2.683, 9.883], [-4.635, 4.416, 10.231], [-3.085, 1.764, 10.296], [-6.063, 1.771, 10.281], [-7.71, 4.515, 10.426], [-1.571, 4.442, 10.545], [-9.22, 1.782, 10.548], [-3.235, 1.723, 11.903], [-4.762, 4.289, 11.845], [-5.72, 1.658, 11.907], [-7.726, 4.823, 12.046], [-1.659, 4.446, 12.152], [-9.123, 1.81, 12.202], [-4.275, 1.421, 13.129], [-7.308, 1.233, 13.083], [-5.39, 3.98, 13.287], [-6.767, 3.126, 13.61], [-5.427, 0.252, 13.828], [-3.088, 0.757, 14.084], [-4.383, 2.884, 13.965], [-1.862, 4.475, 14.161], [-8.019, 4.541, 14.143], [-1.215, 1.633, 14.163], [-8.646, 1.043, 14.65], [-0.297, 3.364, 14.613], [-2.581, 4.582, 15.938], [-7.206, 4.61, 15.892], [-1.889, 1.909, 15.925], [-6.505, 1.969, 16.037], [-3.368, 0.887, 16.641], [-7.936, 0.967, 16.633], [-5.741, 3.507, 16.676], [-1.061, 3.569, 16.598], [-4.215, 2.549, 17.352], [-8.826, 2.558, 17.383], [-4.863, 5.202, 17.332], [-0.224, 5.231, 17.33], [-2.569, 1.078, 18.391], [-7.177, 1.072, 18.434], [-1.888, 3.741, 18.377], [-6.538, 3.763, 18.417], [-3.383, 2.731, 19.142], [-8.002, 2.709, 19.171], [-5.677, 5.392, 19.148], [-1.072, 5.373, 19.112], [-4.239, 4.339, 19.936], [-8.85, 4.336, 19.907], [-4.817, 1.676, 19.93], [-0.222, 1.66, 19.93]]}, "structure_relaxed_in_r2scan": {"lattice_angstrom": [[0.0, 5.327, 0.0], [-9.227, 0.0, 0.0], [4.238, 0.868, 36.287]], "species": ["O", "O", "O", "O", "Ru", "Ru", "Ru", "Ru", "O", "O", "O", "O", "O", "O", "O", "O", "Si", "Si", "Si", "Si", "O", "C", "C", "C", "C", "C", "C", "Si", "Si", "Si", "Si", "Si", "Si", "C", "C", "C", "C", "C", "C", "Si", "Si", "Si", "Si", "Si", "Si", "C", "C", "C", "C", "C", "C", "Si", "Si", "Si", "Si", "Si", "Si", "C", "C", "C", "C", "C", "C", "Si", "Si", "Si", "Si", "Si", "Si", "C", "C", "C", "C", "C", "C", "Si", "Si", "Si", "Si", "Si", "Si", "C", "C", "C", "C", "C", "C", "Si", "Si", "Si", "Si", "Si", "Si", "C", "C", "C", "C", "C", "C", "Si", "Si", "Si", "Si", "Si", "Si", "C", "C", "C", "C", "C", "C", "Si", "Si", "Si", "Si", "Si", "Si", "C", "C", "C", "C", "C", "C", "Si", "Si", "Si", "Si", "Si", "Si", "O", "O", "O", "O", "O", "O", "Si", "Ru", "Si", "O", "O", "O", "O", "Ru", "Ru", "Ru", "O", "O", "O", "O", "O", "O", "Ru", "Ru", "Ru", "Ru", "O", "O", "O", "O", "O", "O", "O", "O", "Ru", "Ru", "Ru", "Ru", "O", "O", "O", "O"], "cartesian_positions_angstrom": [[-6.049, 4.626, -15.325], [-6.639, 1.975, -15.309], [-1.399, 4.65, -15.31], [-1.973, 1.967, -15.281], [-2.833, 3.603, -14.594], [-5.242, 0.932, -14.584], [-7.45, 3.607, -14.539], [-0.538, 0.902, -14.529], [-8.125, 5.273, -13.785], [-4.329, 2.542, -13.623], [-3.801, 5.191, -13.563], [-9.013, 2.585, -13.419], [-1.682, 1.184, -12.742], [-1.926, 3.891, -12.748], [-6.214, 1.272, -12.746], [-6.434, 3.88, -12.718], [-5.361, 2.66, -12.332], [-2.728, 5.299, -12.339], [-0.965, 2.628, -12.249], [-7.183, 0.002, -12.161], [-8.778, 5.337, -11.6], [-4.699, 2.672, -10.57], [-3.074, 0.002, -10.531], [-1.428, 2.657, -10.427], [-6.295, 5.319, -10.39], [-7.709, 2.675, -10.244], [-9.151, 0.014, -10.194], [-3.084, 1.806, -9.924], [-4.7, 4.465, -9.911], [-1.504, 4.431, -9.777], [-6.236, 1.757, -9.762], [-9.163, 1.806, -9.647], [-7.679, 4.364, -9.588], [-3.093, 1.789, -7.982], [-4.624, 4.432, -7.97], [-1.537, 4.452, -7.894], [-6.14, 1.773, -7.861], [-0.003, 1.773, -7.783], [-7.685, 4.433, -7.744], [-3.088, 3.558, -7.305], [-4.612, 0.875, -7.292], [-1.561, 0.902, -7.262], [-6.134, 3.543, -7.223], [-0.009, 3.551, -7.195], [-7.676, 0.89, -7.192], [-9.24, 3.56, -5.318], [-1.553, 0.889, -5.359], [-6.134, 3.549, -5.331], [-7.685, 0.899, -5.312], [-3.078, 3.543, -5.386], [-4.6, 0.878, -5.374], [-7.685, 4.442, -4.72], [-9.236, 1.779, -4.721], [-4.603, 4.437, -4.732], [-6.138, 1.773, -4.724], [-1.551, 4.442, -4.728], [-3.08, 1.775, -4.734], [-7.69, 4.44, -2.836], [-9.227, 1.776, -2.836], [-4.614, 4.44, -2.836], [-6.152, 1.776, -2.836], [-1.538, 4.44, -2.836], [-3.076, 1.776, -2.836], [-6.152, 5.327, -2.205], [-7.69, 2.664, -2.205], [-3.076, 5.327, -2.205], [-4.614, 2.664, -2.205], [0.0, 0.0, -2.205], [-1.538, 2.664, -2.205], [-6.152, 5.327, -0.312], [-7.69, 2.664, -0.312], [-3.076, 5.327, -0.312], [-4.614, 2.664, -0.312], [0.0, 0.0, -0.312], [-1.538, 2.664, -0.312], [-7.69, 4.44, 0.312], [-9.227, 1.776, 0.312], [-4.614, 4.44, 0.312], [-6.152, 1.776, 0.312], [-1.538, 4.44, 0.312], [-3.076, 1.776, 0.312], [-7.69, 4.44, 2.199], [-9.227, 1.776, 2.199], [-4.614, 4.44, 2.199], [-6.152, 1.776, 2.199], [-1.538, 4.44, 2.199], [-3.076, 1.776, 2.199], [-9.227, 3.552, 2.83], [-1.538, 0.888, 2.83], [-6.152, 3.552, 2.83], [-7.69, 0.888, 2.83], [-3.076, 3.552, 2.83], [-4.614, 0.888, 2.83], [-9.232, 3.547, 4.728], [-1.532, 0.882, 4.73], [-6.159, 3.558, 4.724], [-7.698, 0.884, 4.731], [-3.077, 3.553, 4.722], [-4.614, 0.9, 4.723], [-7.702, 4.435, 5.357], [-9.228, 1.776, 5.367], [-4.616, 4.449, 5.33], [-6.164, 1.782, 5.34], [-1.538, 4.433, 5.358], [-3.064, 1.777, 5.342], [-4.621, 4.447, 7.205], [-6.169, 1.786, 7.227], [-3.057, 1.775, 7.226], [-1.536, 4.427, 7.253], [-7.707, 4.441, 7.255], [-9.218, 1.773, 7.274], [-4.607, 2.662, 7.797], [-6.166, 5.332, 7.832], [-3.074, 5.319, 7.845], [-1.523, 2.658, 7.91], [-0.017, 0.004, 7.915], [-7.695, 2.676, 7.919], [-4.59, 2.664, 9.648], [-6.17, 5.341, 9.706], [-3.092, 5.306, 9.73], [-1.528, 2.654, 9.839], [-0.03, 0.013, 9.82], [-7.664, 2.681, 9.888], [-4.64, 4.417, 10.238], [-3.094, 1.753, 10.308], [-6.07, 1.774, 10.294], [-7.704, 4.51, 10.424], [-1.573, 4.44, 10.462], [-9.221, 1.778, 10.532], [-3.247, 1.678, 11.924], [-4.736, 4.291, 11.863], [-5.74, 1.679, 11.943], [-7.673, 4.803, 12.055], [-1.652, 4.444, 12.077], [-9.13, 1.827, 12.204], [-4.287, 1.423, 13.156], [-7.327, 1.218, 13.083], [-5.383, 3.969, 13.292], [-6.757, 3.119, 13.672], [-5.446, 0.24, 13.836], [-3.094, 0.79, 14.149], [-4.375, 2.884, 13.979], [-1.881, 4.544, 14.005], [-7.948, 4.546, 14.24], [-1.164, 1.689, 14.151], [-8.61, 1.074, 14.733], [-0.329, 3.503, 14.643], [-2.255, 4.616, 15.897], [-7.103, 4.541, 15.958], [-1.79, 1.913, 15.964], [-6.415, 1.91, 16.098], [-3.21, 0.82, 16.679], [-7.828, 0.909, 16.699], [-5.603, 3.434, 16.72], [-0.923, 3.476, 16.741], [-4.101, 2.461, 17.412], [-8.689, 2.474, 17.469], [-4.69, 5.125, 17.386], [-0.08, 5.154, 17.43], [-2.41, 1.005, 18.442], [-7.018, 0.988, 18.487], [-1.782, 3.66, 18.467], [-6.397, 3.682, 18.478], [-3.252, 2.647, 19.206], [-7.847, 2.629, 19.244], [-5.528, 5.308, 19.207], [-0.936, 5.294, 19.205], [-4.106, 4.257, 20.0], [-8.717, 4.253, 19.979], [-4.676, 1.592, 19.987], [-0.075, 1.591, 19.996]]}}], "notes_on_the_results": {"notes": ["a negative interface energy may mean that the two crystals gain by reacting, or may come from where a free chemical potential was put in its range. The barrier is that of the arrangements found, and another search could give a different one", "the search could add or remove atoms at the chemical potentials given, as if from a reservoir, and the interface energy includes what that gained; had the two crystals been their only source, with pure elements left over, the same cells would give −1.95 J/m², or less if those elements reacted in turn"]}, "run_times": ["structure search with the learned potential PET-MAD, 2 runs (171 to 201 atoms): 773 to 908 s each on 16 vCPUs (AMD EPYC, Intel Xeon).", "r²SCAN relaxation in our DFT code (171 atoms): 603 s on 16 vCPUs (AMD EPYC).", "r²SCAN single point in our DFT code (171 atoms): 608 s on 16 vCPUs (AMD EPYC)."]}